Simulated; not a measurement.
{"series": "Ions by the loss of SH from La(SH)ₙ, in the gas", "what_changes": "the number of SH ligands, n", "about": "These values are gathered from the members' own records, and the series may have further members that aren't given here. A pair of members is compared in the methods that have both. The methods disagree on it if two put it in opposite orders, each by more than any stated margin, and it's otherwise too close to tell if one is within that margin. Signs are counted likewise. A percentage is null where the mean size is within the margin. Agreement between methods doesn't show that they're right.", "quantities": [{"quantity": "the threshold at 0 K of dissociative attachment, with the electron on what is lost, in eV", "methods_and_checks": ["A threshold is the least energy that an electron has to bring for the parts at rest, with no barrier or resonance calculated, and a negative one means that the step gives out energy. Single points in PySCF, in a triple-zeta basis with diffuse functions (quadruple zeta for CCSD(T)), on ωB97X-D3(BJ) structures, with a shared spin–orbit shift and, unless the value is vertical, zero-point energy. A member may never have been made. Each ion has the lowest form that any start reached. Other isomers weren't searched for, and may lie lower. Thresholds of attachment aren't checked against measurements."], "members": [{"member": "e⁻ + La(SH) → La + SH⁻", "note": "In ωB97M-V, La(SH) is a mixture of spins (⟨S²⟩ is 0.26, against 0.00 for a pure singlet), and no energy is corrected for that. In the reference determinant of CCSD(T), La is a mixture of spins (⟨S²⟩ is 1.19, against 0.75 for a pure doublet), which makes CCSD(T) and B2GP-PLYP-D3(BJ) less sure. Its own record has more doubts.", "ωB97M-V": 1.53, "PBE0-D3(BJ)": 1.62, "r²SCAN-D4": 1.57, "B2GP-PLYP-D3(BJ)": 1.73, "CCSD(T)": 1.49}, {"member": "e⁻ + La(SH)2 → La(SH) + SH⁻", "note": "In ωB97M-V, La(SH) is a mixture of spins (⟨S²⟩ is 0.26, against 0.00 for a pure singlet), and no energy is corrected for that.", "ωB97M-V": 1.45, "PBE0-D3(BJ)": 1.6, "r²SCAN-D4": 1.55, "B2GP-PLYP-D3(BJ)": 1.67, "CCSD(T)": 1.44}, {"member": "e⁻ + La(SH)3 → La(SH)2 + SH⁻", "ωB97M-V": 1.89, "PBE0-D3(BJ)": 1.81, "r²SCAN-D4": 1.76, "B2GP-PLYP-D3(BJ)": 1.82, "CCSD(T)": 1.81}], "agreement": {"margin": 0.05, "all methods": {"on_each_member's_sign": {"agree": 3, "disagree": 0}, "on_each_pair's_order": {"agree": 2, "disagree": 0, "too_close_to_tell": 1}}, "PBE0-D3(BJ) against ωB97M-V": {"on_each_member's_sign": {"agree": 3, "disagree": 0}, "on_each_pair's_order": {"agree": 2, "disagree": 0, "too_close_to_tell": 1}, "mean_difference": 0.0533, "mean_absolute_difference_as_percent_of_the_mean_size": 6.6, "mean_absolute_difference_in_changes_between_members_as_percent_of_their_mean_size": 52.3}, "r²SCAN-D4 against ωB97M-V": {"on_each_member's_sign": {"agree": 3, "disagree": 0}, "on_each_pair's_order": {"agree": 2, "disagree": 0, "too_close_to_tell": 1}, "mean_difference": 0.00333, "mean_absolute_difference_as_percent_of_the_mean_size": 5.5, "mean_absolute_difference_in_changes_between_members_as_percent_of_their_mean_size": 52.3}, "B2GP-PLYP-D3(BJ) against ωB97M-V": {"on_each_member's_sign": {"agree": 3, "disagree": 0}, "on_each_pair's_order": {"agree": 3, "disagree": 0}, "mean_difference": 0.117, "mean_absolute_difference_as_percent_of_the_mean_size": 10.1, "mean_absolute_difference_in_changes_between_members_as_percent_of_their_mean_size": 65.9}, "CCSD(T) against ωB97M-V": {"on_each_member's_sign": {"agree": 3, "disagree": 0}, "on_each_pair's_order": {"agree": 2, "disagree": 0, "too_close_to_tell": 1}, "mean_difference": -0.0433, "mean_absolute_difference_as_percent_of_the_mean_size": 2.7, "mean_absolute_difference_in_changes_between_members_as_percent_of_their_mean_size": 15.9}}}, {"quantity": "the threshold at 0 K of dissociative ionisation, in eV", "methods_and_checks": ["A threshold is the least energy that an electron has to bring for the parts at rest, with no barrier or resonance calculated, and a negative one means that the step gives out energy. Single points in PySCF, in a triple-zeta basis with diffuse functions (quadruple zeta for CCSD(T)), on ωB97X-D3(BJ) structures, with a shared spin–orbit shift and, unless the value is vertical, zero-point energy. A member may never have been made. Each ion has the lowest form that any start reached. Other isomers weren't searched for, and may lie lower. The check that follows covers only the members that are marked as within it. On 16 measured thresholds of dissociative ionisation (of halomethanes, three hydrides and three carbonyls), ωB97M-V is off by a mean of 0.25 eV (2.1%), which passes the limit of 3% that was set beforehand, as do its trends."], "members": [{"member": "e⁻ + La(SH) → La⁺ + SH + 2 e⁻", "note": "In ωB97M-V, La(SH) is a mixture of spins (⟨S²⟩ is 0.26, against 0.00 for a pure singlet), and no energy is corrected for that. One determinant may give only part of the spin–orbit lowering of the free La⁺, so thresholds that produce it may be too high.", "ωB97M-V": 9.29, "PBE0-D3(BJ)": 9.31, "r²SCAN-D4": 9.31, "B2GP-PLYP-D3(BJ)": 9.5, "CCSD(T)": 9.41}, {"member": "e⁻ + La(SH)2 → La(SH)⁺ + SH + 2 e⁻", "ωB97M-V": 9.33, "PBE0-D3(BJ)": 9.42, "r²SCAN-D4": 9.39, "B2GP-PLYP-D3(BJ)": 9.52, "CCSD(T)": 9.43}, {"member": "e⁻ + La(SH)3 → La(SH)2⁺ + SH + 2 e⁻", "ωB97M-V": 9.7, "PBE0-D3(BJ)": 9.62, "r²SCAN-D4": 9.59, "B2GP-PLYP-D3(BJ)": 9.61, "CCSD(T)": 9.68}], "agreement": {"margin": 0.05, "all methods": {"on_each_member's_sign": {"agree": 3, "disagree": 0}, "on_each_pair's_order": {"agree": 2, "disagree": 0, "too_close_to_tell": 1}}, "PBE0-D3(BJ) against ωB97M-V": {"on_each_member's_sign": {"agree": 3, "disagree": 0}, "on_each_pair's_order": {"agree": 2, "disagree": 0, "too_close_to_tell": 1}, "mean_difference": 0.01, "mean_absolute_difference_as_percent_of_the_mean_size": 0.7, "mean_absolute_difference_in_changes_between_members_as_percent_of_their_mean_size": 41.5}, "r²SCAN-D4 against ωB97M-V": {"on_each_member's_sign": {"agree": 3, "disagree": 0}, "on_each_pair's_order": {"agree": 2, "disagree": 0, "too_close_to_tell": 1}, "mean_difference": -0.01, "mean_absolute_difference_as_percent_of_the_mean_size": 0.7, "mean_absolute_difference_in_changes_between_members_as_percent_of_their_mean_size": 41.5}, "B2GP-PLYP-D3(BJ) against ωB97M-V": {"on_each_member's_sign": {"agree": 3, "disagree": 0}, "on_each_pair's_order": {"agree": 2, "disagree": 0, "too_close_to_tell": 1}, "mean_difference": 0.103, "mean_absolute_difference_as_percent_of_the_mean_size": 1.7, "mean_absolute_difference_in_changes_between_members_as_percent_of_their_mean_size": 73.2}, "CCSD(T) against ωB97M-V": {"on_each_member's_sign": {"agree": 3, "disagree": 0}, "on_each_pair's_order": {"agree": 2, "disagree": 0, "too_close_to_tell": 1}, "mean_difference": 0.0667, "mean_absolute_difference_as_percent_of_the_mean_size": 0.8, "mean_absolute_difference_in_changes_between_members_as_percent_of_their_mean_size": 34.1}}}, {"quantity": "the threshold at 0 K of dissociative attachment, with the electron on what remains, in eV", "methods_and_checks": ["A threshold is the least energy that an electron has to bring for the parts at rest, with no barrier or resonance calculated, and a negative one means that the step gives out energy. Single points in PySCF, in a triple-zeta basis with diffuse functions (quadruple zeta for CCSD(T)), on ωB97X-D3(BJ) structures, with a shared spin–orbit shift and, unless the value is vertical, zero-point energy. A member may never have been made. Each ion has the lowest form that any start reached. Other isomers weren't searched for, and may lie lower. Thresholds of attachment aren't checked against measurements."], "members": [{"member": "e⁻ + La(SH) → La⁻ + SH", "note": "In ωB97M-V, La(SH) is a mixture of spins (⟨S²⟩ is 0.26, against 0.00 for a pure singlet), and no energy is corrected for that. One determinant may give only part of the spin–orbit lowering of the free La⁻, so thresholds that produce it may be too high.", "ωB97M-V": 3.58, "PBE0-D3(BJ)": 3.4, "r²SCAN-D4": 3.36, "B2GP-PLYP-D3(BJ)": 3.62, "CCSD(T)": 3.34}, {"member": "e⁻ + La(SH)2 → La(SH)⁻ + SH", "note": "In the reference determinant of B2GP-PLYP-D3(BJ), La(SH)⁻ is a mixture of spins (⟨S²⟩ is 1.12, against 0.75 for a pure doublet), which makes B2GP-PLYP-D3(BJ) less sure.", "ωB97M-V": 2.92, "PBE0-D3(BJ)": 2.94, "r²SCAN-D4": 2.93, "B2GP-PLYP-D3(BJ)": 3.08, "CCSD(T)": 2.72}, {"member": "e⁻ + La(SH)3 → La(SH)2⁻ + SH", "note": "The methods disagree on the spin of La(SH)2⁻: the triplet is lower in r²SCAN-D4, by up to 0.07 eV. The relaxed La(SH)2⁻ is taken as the singlet in every method.", "ωB97M-V": 2.83, "PBE0-D3(BJ)": 2.87, "r²SCAN-D4": 3.03, "B2GP-PLYP-D3(BJ)": 2.72, "CCSD(T)": 2.6}], "agreement": {"margin": 0.05, "all methods": {"on_each_member's_sign": {"agree": 3, "disagree": 0}, "on_each_pair's_order": {"agree": 2, "disagree": 1}}, "PBE0-D3(BJ) against ωB97M-V": {"on_each_member's_sign": {"agree": 3, "disagree": 0}, "on_each_pair's_order": {"agree": 3, "disagree": 0}, "mean_difference": -0.04, "mean_absolute_difference_as_percent_of_the_mean_size": 2.6, "mean_absolute_difference_in_changes_between_members_as_percent_of_their_mean_size": 29.3}, "r²SCAN-D4 against ωB97M-V": {"on_each_member's_sign": {"agree": 3, "disagree": 0}, "on_each_pair's_order": {"agree": 2, "disagree": 1}, "mean_difference": -0.00333, "mean_absolute_difference_as_percent_of_the_mean_size": 4.6, "mean_absolute_difference_in_changes_between_members_as_percent_of_their_mean_size": 56.0}, "B2GP-PLYP-D3(BJ) against ωB97M-V": {"on_each_member's_sign": {"agree": 3, "disagree": 0}, "on_each_pair's_order": {"agree": 3, "disagree": 0}, "mean_difference": 0.03, "mean_absolute_difference_as_percent_of_the_mean_size": 3.3, "mean_absolute_difference_in_changes_between_members_as_percent_of_their_mean_size": 36.0}, "CCSD(T) against ωB97M-V": {"on_each_member's_sign": {"agree": 3, "disagree": 0}, "on_each_pair's_order": {"agree": 3, "disagree": 0}, "mean_difference": -0.223, "mean_absolute_difference_as_percent_of_the_mean_size": 7.2, "mean_absolute_difference_in_changes_between_members_as_percent_of_their_mean_size": 5.3}}}]}